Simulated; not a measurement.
{"formula": "Y2Pt3ZnSi4", "space_group": "P-4m2", "property": "electric field gradients and quadrupole couplings", "method": {"name": "r²SCAN", "program": "dft", "known_error": "These runs use's own PAW data, which differ from the ground state's."}, "notes": ["The gradients are for atoms at rest. Vzz is the tensor's principal value of largest size. A coupling is the size of eQVzz/h, for the isotope's tabulated quadrupole moment Q (Stone, IAEA, INDC(NDS)-0833, 2021). A site's number counts its element's sites in the structure's order.", "Spin–orbit coupling is left out, which can move the gradients at and beside Pt. In our tests it moved some heavy elements' by next to nothing, and Bi's in Bi₂Se₃ by over half."], "caution": "Some of these results are doubtful; see the notes after them.", "structure": {"cell": {"a": 4.11, "c": 10.126}, "sites": [["Y", "2g", 0, 0.5, 0.2504], ["Pt", "1a", 0, 0, 0], ["Pt", "2g", 0, 0.5, 0.6246], ["Zn", "1b", 0.5, 0.5, 0], ["Si", "1c", 0.5, 0.5, 0.5], ["Si", "1d", 0, 0, 0.5], ["Si", "2g", 0, 0.5, 0.8602]], "relaxed_in": "r²SCAN", "starting_structure": "a calculated one from the Alexandria database"}, "values": {"sites": {"Y": {"Vzz_1e21_V_per_m2": 3.74, "asymmetry": 0.27}, "Pt1": {"Vzz_1e21_V_per_m2": -15.9, "asymmetry": 0.0, "Vzz_axis": "along c"}, "Pt2": {"Vzz_1e21_V_per_m2": -2.78, "asymmetry": 0.13, "Vzz_axis": "along c (towards a neighbouring Si)"}, "Zn": {"Vzz_1e21_V_per_m2": -3.22, "asymmetry": 0.0, "isotope": "67Zn", "quadrupole_coupling_size_MHz": 9.51, "highest_NQR_line_MHz": 2.85}, "Si1": {"Vzz_1e21_V_per_m2": -2.21, "asymmetry": 0.0}, "Si2": {"Vzz_1e21_V_per_m2": -2.23, "asymmetry": 0.0}, "Si3": {"Vzz_1e21_V_per_m2": 0.57, "asymmetry": 0.03}}}, "ground_state": {"method": "r²SCAN", "program": "dft", "energy_above_hull_meV_per_atom": 0, "magnetic_order": "none"}, "notes_on_the_results": {"notes": ["At Pt2, a coarser mesh of k-points changes the gradient by 11%.", "By Löwdin's projections in the DFT code, Pt1's d orbitals hold 9.05 electrons, and dxy + dx²−y² − (dxz + dyz)/2 − dz² is +0.06, with z along the axis of Vzz; Pt2's d orbitals hold 8.93 electrons, and dxy + dx²−y² − (dxz + dyz)/2 − dz² is −0.02, with z along the axis of Vzz. These counts move charge from anions to cations, so they compare only between sites with like neighbours, and to about 0.03 electron. A positive imbalance makes Vzz more positive, but uneven p orbitals, which aren't counted, often outweigh it.", "The gradient at Pt1 and Pt2 is what is left of large parts that cancel.", "At Y, Zn, Si1, Si2 and Si3, a coarser mesh of k-points may change the gradient by up to a quarter, or by 0.04 × 10²¹ V/m² where it is small.", "We haven't compared a gradient at Pt1 and Pt2 with measurement, so the known error doesn't cover it."]}, "run_times": {"this_property": ["r²SCAN single point with electric field gradients (10 atoms, 2,312 k-points): 3.1 min on 4 vCPUs (Intel Xeon).", "r²SCAN single point with electric field gradients on a coarser k-mesh as a check (10 atoms, 1,152 k-points): 88 s on 4 vCPUs (Intel Xeon).", "r²SCAN single point (10 atoms, 576 k-points): 34 s on 4 vCPUs (AMD EPYC).", "Together these used 20 vCPU-minutes."]}}